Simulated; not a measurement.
{"formula": "TbCo4B4", "space_group": "P4_2/nmc", "property": "surface energy and work function", "of": {"face": "(1 0 1)", "termination": "half a plane of Tb2B2, with Co at 0.47 Å, Co2B3 at 1.38 Å, Co at 1.54 Å, Co at 2.44 Å, Co2B3 at 2.60 Å, Co at 3.50 Å, Tb2B2 at 4.01 Å and Co at 4.51 Å beneath it as cut"}, "method": {"name": "r²SCAN on a slab", "program": "our DFT code", "known_error": "In our r²SCAN tests on four faces of Fe and Ni, work functions were 0.25 to 1.0 eV too low, and Fe's mean surface energy matched measurement; other magnets' are untested."}, "notes": ["The slab was started in the crystal's magnetic order, and no other was tried at the face.", "The surface stress is rough: in our test on one face of a metal, it went from 0.8 to 1.9 N/m with the mesh and the thickness.", "The moments are sizes, for each element's outermost atoms, however deep those lie. Each is within a sphere whose radius is about 0.4 of its atom's shortest bond, so a change in that bond at the face changes the value by that alone.", "The cut leaves half of one plane on each side, and a face that ends in a whole plane can have very different values.", "The cut breaks 28.0 Tb–B (2.86 to 2.87 Å), 28.0 Tb–Co (2.81 to 2.96 Å), 18.6 Co–B (2.08 to 2.12 Å), 4.7 B–B (1.76 Å) and 4.7 Co–Co (2.54 Å) bonds per nm², for the two new faces together.", "The slab is bare and stoichiometric. A learned potential (PET-OMat) chose its cut and starting positions, from which r²SCAN relaxed it. A reconstruction may have been missed, and no other thickness was tried.", "The remaining notes are on the crystal's structure and ground state.", "A real form can lie above another if it is made at high pressure or temperature. DFT can also misrank two forms, as r²SCAN puts rutile above anatase, and hcp Co above bcc.", "Tb is calculated as trivalent, with its 4f electrons held in the core, so their moment and levels are left out. Its PAW file is pslibrary's, regenerated with an added f projector that was set by agreement with VASP.", "r²SCAN puts the magnetic metals Cr, Fe and Co too low in energy beside many of their compounds, so one that has been made can seem unstable, most of all where that element is among its competing phases.", "r²SCAN can give a metal moments that are too large, or that the real one lacks, and can choose the wrong order."], "caution": "Some of these results are doubtful; see the notes after them.", "structure": {"origin_choice": 2, "cell": {"a": 4.998, "c": 6.935}, "sites": [["Tb", "2a", 0.75, 0.25, 0.75], ["Co", "8g", 0.25, 0.5045, 0.6158], ["B", "8g", 0.25, 0.0745, 0.9097]], "relaxed_in": "r²SCAN", "starting_structure": "a calculated one from the Materials Project", "slab": {"atoms": 72, "thickness_A": 16.2, "surface_cell": {"a": 5.0, "b": 8.58, "gamma": 90.0}}}, "values": {"surface_energy_J_per_m2": 2.74, "work_function_eV": 3.42, "tensile_surface_stress_averaged_over_directions_N_per_m": 3.6, "outer_atoms_move_out_from_slab_middle_A": {"B": -0.29, "Tb": 0.0}, "moment_within_spheres_of_topmost_atoms_μB": {"Co": 0.93}, "their_moment_within_spheres_in_the_crystal_μB": {"Co": 0.79}}, "ground_state": {"method": "r²SCAN", "program": "our DFT code", "energy_above_hull_meV_per_atom": 16, "magnetic_order_without_4f_moments": "antiferromagnetic", "kind_of_order_is_decided_in_this_method": false}, "notes_on_the_results": {"notes": ["Those differ slightly, which adds to the error of any difference between the runs, and can by itself fail a check.", "Another cut of this face gives 2.72 J/m².", "The remaining notes are on the crystal's structure and ground state.", "The crystal lies 16 meV per atom above another structure of this formula, one built by analogy with a form of SmCo₄B₄, in space group P4_2/n.", "The magnetic order is undecided, since the lowest states are too close to rank with confidence.", "In its magnetic order, a distortion strains the crystal by up to 0.4% and shifts atoms by up to 0.04 Å, which is averaged out in the structure that is given."]}, "run_times": {"this_property": ["The learned potential PET-OMat, first guess at the structure, which DFT may not use (36 atoms): 16 s on 4 vCPUs (AMD EPYC).", "The learned potential PET-OMat, screening and relaxations of candidate slabs, 5 runs: from 9 s (at most 96 atoms) to 3.8 min (at most 138 atoms, 4 faces) on 16 vCPUs, summing to 8.2 min.", "Our DFT code, r²SCAN relaxation in a fixed cell, 4 runs (spin-polarised, cell with vacuum): from 4.6 min (72 atoms, 32 k-points, 8 steps) to 7.2 min (72 atoms, 40 k-points, 6 steps) on 16 vCPUs, summing to 24 min.", "Our DFT code, r²SCAN single point, 8 runs (spin-polarised): from 2.1 min (36 atoms, 693 k-points) to 13 min (72 atoms, 66 k-points, cell with vacuum) on 16 vCPUs (AMD EPYC), summing to 46 min.", "Our DFT code, r²SCAN relaxation in a fixed cell (72 atoms, 40 k-points, spin-polarised, cell with vacuum, 7 steps): 67 min on 16 vCPUs (AMD EPYC).", "Together these used 39 vCPU-hours.", "These runs were for 5 cuts of its faces together."]}}